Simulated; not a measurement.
{"formula": "Sc4Mg3Ga", "space_group": "P4/mmm", "property": "a calculation that gave no result", "of": {"calculation": "magnetocrystalline anisotropy", "settings": {"functional": "r2SCAN", "self-consistent": false}}, "method": {"name": "magnetocrystalline anisotropy, for the crystal as relaxed in r²SCAN", "program": "dft"}, "caution": "The crystal's structure or ground state is in some doubt; see the notes after the results.", "structure": {"cell": {"a": 3.488, "c": 14.463}, "sites": [["Sc", "2g", 0, 0, 0.1324], ["Sc", "2g", 0, 0, 0.3905], ["Mg", "1c", 0.5, 0.5, 0], ["Mg", "2h", 0.5, 0.5, 0.2595], ["Ga", "1d", 0.5, 0.5, 0.5]], "relaxed_in": "r²SCAN", "starting_structure": "a calculated one from the Alexandria database"}, "ground_state": {"method": "r²SCAN", "program": "dft", "energy_above_hull_meV_per_atom": 27, "magnetic_order": "ferromagnetic", "kind_of_order_is_decided_in_this_method": false}, "notes_on_the_results": {"notes": ["The anisotropy is not settled, since the spins' response to spin–orbit coupling could not be solved.", "The remaining notes are on the crystal's structure and ground state.", "The magnetic order is undecided, since the lowest states are too close to rank with confidence. DFT often gives a metal weak moments that the real one lacks, so this one's may not be real."]}, "run_times": {"this_calculation": ["r²SCAN single point with force-theorem magnetic anisotropy, stopped by an error (16 atoms, 140 k-points, spin-polarised): 73 s on 16 vCPUs (AMD EPYC)."]}}